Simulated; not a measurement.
{"material": "amorphous La₀.₇Al₀.₃O₁.₅ on InSb", "family": "amorphous insulators on silicon, germanium and other cubic channels", "design": {"channel": "InSb", "host": "La", "guest": "Al", "share": 0.3, "nitrogen": 0}, "what": "one periodic stack of amorphous La₀.₇Al₀.₃O₁.₅ and InSb(001), with two interfaces", "formula": "Al21In48La49O117Sb40", "method": "A stack is periodic, with two abrupt interfaces on InSb(001), and has no native oxide, interlayer, hydrogen or fixed charge. Both of the channel's faces end in In. The insulator has just enough extra anions to take the electrons of the faces' cut bonds. The insulator was melted and quenched between the faces by the learned potential PET-MAD, with every mass set to 25 u, under restraints that keep the channel whole, its back bonds free of anions, the anions apart and the film unpolarised. Then r²SCAN relaxed it for up to about eight steps at one k-point, with the channel's inner planes held, and lined up the two sides by the potentials at their atoms. The insulator's edges are medians over 6 cells of the glass alone, which PET-MAD quenched and r²SCAN relaxed. They are from PBE0 with 1/ε∞ of exact exchange, in one snapshot of PET-MAD's zero-point and 300 K vibrations. The channel's edges are HSE06's at r²SCAN's lattice, with the valence edge raised as spin–orbit coupling raises r²SCAN's. The code is our DFT code, but for the channel's lattice and spin–orbit shift and the glass's ε∞, which are VASP's.", "check_against_measurements": {"summary": "This method failed its check, against internal photoemission from one group on 12 channels and photoemission from seven groups on silicon. Between channels, a change in the insulator's conduction edge over the channel's valence edge was 0.68 eV off (root mean square), where 0.5 was allowed and predicting no change gives 0.70. A change of insulator was 0.69 eV off for electrons, against 0.64, and 0.87 for holes, against 0.92. Without silica, both were about twice as far off as predicting no change. Against internal photoemission, the conduction edges of insulators other than silica lay 0.5 eV too low on silicon, on average, and 0.5 eV too high on germanium. Barriers for holes were 0.7 eV too high on average, and Al₂O₃'s and HfO₂'s on silicon 0.9 to 2.3 eV too high. Nine of the alloy channels weren't compared, SiGe among them. The channel's gap, which the barrier for electrons subtracts, is unchecked, as are the density, the permittivity and the bonds.", "properties": {}}, "caveats": ["The potential feels no long-range field, and it sets where the ions near the interface end up, and so the interface's dipole. Melting eight pairs again in r²SCAN moved their mean barriers by up to 0.7 eV, and the standard errors leave that out.", "A stack has a gap if r²SCAN gives it over 0.3 eV at its one k-point. The others are averaged in, and the mean is unsound if they are the majority.", "By our own rule, a cell is partly crystallised if its cations' strongest Bragg peak is over half a perfect crystal's. Glassy ones have 0.15 to 0.4 of it, and some lie between.", "The hybrid's gaps of these glasses can miss those of real films by about 2 eV either way. Silica's is 9.9 eV against a measured 8.9 (Afanas'ev and Stesmans, 2000)."], "caution": "Some of these results are doubtful; see the notes after them.", "this_stack": {"electron_barrier_ev": 2.853, "hole_barrier_ev": 2.637, "r2scan_gap_at_one_k_point_ev": 0.929}, "mean_of_all_stacks": {"electron_barrier_ev": 3.241, "hole_barrier_ev": 2.249, "percent_with_a_gap": 100.0}, "partly_crystallised": false, "strongest_bragg_peak_of_the_cations": 0.164, "mean_atom_of_the_channel_faces": {"bonds_to_insulator_anions": 2.312, "bonds_to_insulator_cations": 0.125, "bonds_along_the_face": 0.0, "share_with_under_four_bonds": 0.0}, "largest_force_left_ev_angstrom": 0.194, "quench_ps": 13.8, "structure_from_learned_potential": {"lattice_angstrom": [[13.113, 0.0, 0.0], [0.0, 13.113, 0.0], [0.0, 0.0, 35.549]], "sites_fractional": [["In", 0.9576, 0.0162, 0.4563], ["In", 0.2047, 0.2021, 0.4603], ["In", 0.9689, 0.4591, 0.4485], ["In", 0.2715, 0.7851, 0.4571], ["In", 0.5544, 0.0451, 0.4678], ["In", 0.7367, 0.2669, 0.4745], ["In", 0.5271, 0.535, 0.4632], ["In", 0.7554, 0.7625, 0.4594], ["Sb", 0.1305, 0.3618, 0.4131], ["Sb", 0.3809, 0.1202, 0.423], ["Sb", 0.1191, 0.8918, 0.4159], ["Sb", 0.3751, 0.6287, 0.4159], ["Sb", 0.6226, 0.3817, 0.4206], ["Sb", 0.8444, 0.148, 0.4142], ["Sb", 0.6227, 0.8871, 0.416], ["Sb", 0.871, 0.6268, 0.412], ["In", 0.9949, 0.2451, 0.3686], ["In", 0.2567, 0.0047, 0.3701], ["In", 0.0082, 0.7547, 0.369], ["In", 0.2515, 0.5005, 0.3687], ["In", 0.4963, 0.2491, 0.3723], ["In", 0.7511, 0.0027, 0.3677], ["In", 0.4994, 0.7515, 0.3688], ["In", 0.7437, 0.4956, 0.3686], ["Sb", 0.125, 0.125, 0.3228], ["Sb", 0.375, 0.375, 0.3228], ["Sb", 0.125, 0.625, 0.3228], ["Sb", 0.375, 0.875, 0.3228], ["Sb", 0.625, 0.125, 0.3228], ["Sb", 0.875, 0.375, 0.3228], ["Sb", 0.625, 0.625, 0.3228], ["Sb", 0.875, 0.875, 0.3228], ["In", 0.0, 0.0, 0.2767], ["In", 0.25, 0.25, 0.2767], ["In", 0.0, 0.5, 0.2767], ["In", 0.25, 0.75, 0.2767], ["In", 0.5, 0.0, 0.2767], ["In", 0.75, 0.25, 0.2767], ["In", 0.5, 0.5, 0.2767], ["In", 0.75, 0.75, 0.2767], ["Sb", 0.125, 0.375, 0.2305], ["Sb", 0.375, 0.125, 0.2305], ["Sb", 0.125, 0.875, 0.2305], ["Sb", 0.375, 0.625, 0.2305], ["Sb", 0.625, 0.375, 0.2305], ["Sb", 0.875, 0.125, 0.2305], ["Sb", 0.625, 0.875, 0.2305], ["Sb", 0.875, 0.625, 0.2305], ["In", 0.0, 0.25, 0.1844], ["In", 0.25, 0.0, 0.1844], ["In", 0.0, 0.75, 0.1844], ["In", 0.25, 0.5, 0.1844], ["In", 0.5, 0.25, 0.1844], ["In", 0.75, 0.0, 0.1844], ["In", 0.5, 0.75, 0.1844], ["In", 0.75, 0.5, 0.1844], ["Sb", 0.125, 0.125, 0.1383], ["Sb", 0.375, 0.375, 0.1383], ["Sb", 0.125, 0.625, 0.1383], ["Sb", 0.375, 0.875, 0.1383], ["Sb", 0.625, 0.125, 0.1383], ["Sb", 0.875, 0.375, 0.1383], ["Sb", 0.625, 0.625, 0.1383], ["Sb", 0.875, 0.875, 0.1383], ["In", 0.0047, 0.9986, 0.0938], ["In", 0.26, 0.2379, 0.0911], ["In", 0.003, 0.4971, 0.0914], ["In", 0.2478, 0.7537, 0.0928], ["In", 0.5003, 0.996, 0.0881], ["In", 0.7532, 0.2468, 0.0938], ["In", 0.5065, 0.4942, 0.0939], ["In", 0.746, 0.751, 0.0912], ["Sb", 0.1269, 0.3635, 0.0475], ["Sb", 0.3696, 0.1134, 0.0382], ["Sb", 0.1408, 0.8927, 0.0446], ["Sb", 0.3711, 0.6143, 0.0506], ["Sb", 0.6307, 0.3709, 0.0465], ["Sb", 0.8888, 0.1316, 0.05], ["Sb", 0.6194, 0.8589, 0.0405], ["Sb", 0.8766, 0.6236, 0.0419], ["In", 0.0159, 0.2389, 0.9946], ["In", 0.2074, 0.041, 0.9853], ["In", 0.9848, 0.7925, 0.0074], ["In", 0.2741, 0.4697, 0.0054], ["In", 0.4838, 0.2641, 0.0013], ["In", 0.7626, 0.9971, 0.0103], ["In", 0.4949, 0.7067, 0.9986], ["In", 0.78, 0.4627, 0.999], ["O", 0.7189, 0.4408, 0.9464], ["Al", 0.1935, 0.1961, 0.6929], ["O", 0.1363, 0.5079, 0.7021], ["O", 0.0399, 0.7219, 0.9577], ["O", 0.0096, 0.5499, 0.4931], ["O", 0.48, 0.0238, 0.9796], ["O", 0.0641, 0.0056, 0.7372], ["Al", 0.8482, 0.1257, 0.8106], ["O", 0.9442, 0.196, 0.7186], ["La", 0.1985, 0.8059, 0.9305], ["La", 0.5221, 0.438, 0.9314], ["O", 0.1661, 0.0796, 0.6698], ["La", 0.5446, 0.5016, 0.8156], ["Al", 0.7427, 0.9867, 0.6914], ["O", 0.1221, 0.7105, 0.6475], ["La", 0.6987, 0.2622, 0.7541], ["Al", 0.0221, 0.5254, 0.5418], ["O", 0.9273, 0.1373, 0.854], ["La", 0.3727, 0.9509, 0.7693], ["La", 0.007, 0.7297, 0.4903], ["O", 0.6756, 0.0857, 0.7136], ["O", 0.737, 0.1328, 0.8943], ["La", 0.7779, 0.5085, 0.885], ["La", 0.6075, 0.7535, 0.7641], ["O", 0.3464, 0.6471, 0.6803], ["Al", 0.7333, 0.7222, 0.8471], ["O", 0.3288, 0.8856, 0.6346], ["O", 0.2785, 0.8952, 0.7175], ["O", 0.5288, 0.6168, 0.9518], ["O", 0.8916, 0.2496, 0.7923], ["O", 0.4806, 0.2121, 0.6248], ["Al", 0.908, 0.3339, 0.5275], ["O", 0.4456, 0.0257, 0.588], ["O", 0.8742, 0.0018, 0.695], ["O", 0.8906, 0.9115, 0.9836], ["O", 0.1477, 0.5684, 0.7792], ["La", 0.911, 0.7666, 0.9073], ["O", 0.9856, 0.2399, 0.5479], ["O", 0.3039, 0.0803, 0.8106], ["O", 0.5919, 0.3042, 0.7048], ["La", 0.9773, 0.3301, 0.8467], ["O", 0.7097, 0.5998, 0.8293], ["O", 0.834, 0.3714, 0.7298], ["O", 0.8702, 0.7392, 0.8435], ["La", 0.3628, 0.7264, 0.8218], ["Al", 0.5555, 0.0355, 0.7271], ["O", 0.798, 0.7398, 0.7604], ["La", 0.8818, 0.9236, 0.6295], ["La", 0.4032, 0.3651, 0.6378], ["O", 0.0912, 0.7703, 0.8752], ["La", 0.6193, 0.9434, 0.5862], ["La", 0.135, 0.0757, 0.7939], ["O", 0.4985, 0.6587, 0.8537], ["La", 0.592, 0.4907, 0.6965], ["Al", 0.1258, 0.8604, 0.8389], ["O", 0.9216, 0.7542, 0.6205], ["O", 0.2684, 0.1613, 0.8909], ["La", 0.6567, 0.2713, 0.852], ["La", 0.505, 0.1825, 0.5543], ["La", 0.7918, 0.2517, 0.9434], ["O", 0.8903, 0.3482, 0.4784], ["La", 0.8692, 0.8742, 0.7967], ["Al", 0.696, 0.7471, 0.6635], ["La", 0.3615, 0.0646, 0.644], ["O", 0.7014, 0.386, 0.7998], ["Al", 0.9346, 0.3002, 0.7496], ["O", 0.6772, 0.8201, 0.8205], ["O", 0.4865, 0.9973, 0.687], ["O", 0.7789, 0.2882, 0.5344], ["Al", 0.4432, 0.4337, 0.5534], ["La", 0.0904, 0.7957, 0.5861], ["O", 0.7907, 0.6641, 0.683], ["O", 0.4322, 0.7754, 0.7577], ["O", 0.3953, 0.5713, 0.7919], ["La", 0.9265, 0.2808, 0.6578], ["O", 0.5581, 0.3647, 0.5563], ["O", 0.1718, 0.7055, 0.4927], ["Al", 0.1658, 0.3048, 0.7701], ["O", 0.9223, 0.502, 0.8291], ["O", 0.0812, 0.3035, 0.8985], ["O", 0.4948, 0.3193, 0.8004], ["O", 0.6086, 0.4337, 0.8753], ["La", 0.1219, 0.8913, 0.6924], ["La", 0.2558, 0.6063, 0.6298], ["O", 0.5861, 0.9352, 0.7584], ["O", 0.369, 0.7784, 0.5045], ["O", 0.7981, 0.9567, 0.5696], ["O", 0.1877, 0.1935, 0.7425], ["O", 0.2419, 0.8647, 0.8131], ["O", 0.2103, 0.2177, 0.5181], ["Al", 0.1219, 0.416, 0.6653], ["O", 0.1876, 0.4894, 0.9554], ["O", 0.8862, 0.8725, 0.4728], ["O", 0.6488, 0.1294, 0.5829], ["O", 0.7186, 0.1003, 0.9705], ["O", 0.6244, 0.6555, 0.4773], ["O", 0.6251, 0.569, 0.7547], ["O", 0.0841, 0.9707, 0.9498], ["O", 0.3597, 0.3348, 0.569], ["O", 0.7208, 0.7261, 0.8963], ["La", 0.3367, 0.9782, 0.8687], ["Al", 0.9466, 0.0644, 0.7291], ["O", 0.1498, 0.4882, 0.551], ["La", 0.3094, 0.545, 0.7388], ["La", 0.2791, 0.6056, 0.5269], ["La", 0.4161, 0.2778, 0.7391], ["O", 0.4073, 0.7999, 0.9642], ["Al", 0.4184, 0.9301, 0.9543], ["O", 0.132, 0.9857, 0.8576], ["Al", 0.8357, 0.7605, 0.7145], ["La", 0.0953, 0.1223, 0.9003], ["O", 0.9535, 0.8366, 0.5433], ["O", 0.1643, 0.1414, 0.5954], ["O", 0.713, 0.1526, 0.8062], ["Al", 0.9517, 0.9993, 0.9526], ["Al", 0.8536, 0.911, 0.5233], ["La", 0.023, 0.6446, 0.8172], ["O", 0.454, 0.9054, 0.8267], ["O", 0.9237, 0.587, 0.913], ["La", 0.0959, 0.0761, 0.5352], ["O", 0.5408, 0.9684, 0.5194], ["O", 0.4814, 0.1131, 0.7558], ["La", 0.41, 0.8091, 0.6855], ["O", 0.4344, 0.506, 0.5113], ["O", 0.9081, 0.0381, 0.5156], ["O", 0.7154, 0.0096, 0.6439], ["O", 0.2252, 0.4254, 0.634], ["O", 0.9976, 0.4458, 0.649], ["O", 0.4264, 0.4388, 0.7035], ["O", 0.747, 0.8111, 0.5189], ["O", 0.9146, 0.3696, 0.9776], ["O", 0.6148, 0.1724, 0.4939], ["O", 0.4067, 0.5311, 0.5873], ["O", 0.2568, 0.7121, 0.5771], ["O", 0.818, 0.3345, 0.8825], ["O", 0.1818, 0.9259, 0.5528], ["La", 0.5494, 0.6362, 0.6052], ["La", 0.345, 0.8794, 0.5666], ["La", 0.3771, 0.2369, 0.842], ["O", 0.7971, 0.9961, 0.8375], ["O", 0.1546, 0.1847, 0.9668], ["O", 0.7747, 0.2775, 0.6246], ["O", 0.0611, 0.9436, 0.6284], ["La", 0.1797, 0.3144, 0.5694], ["O", 0.6946, 0.5831, 0.5773], ["Al", 0.839, 0.0552, 0.8791], ["La", 0.5764, 0.0904, 0.9309], ["La", 0.7998, 0.5271, 0.7753], ["O", 0.3187, 0.7964, 0.8861], ["O", 0.5778, 0.4627, 0.6337], ["La", 0.0208, 0.5292, 0.9591], ["O", 0.8925, 0.0473, 0.7741], ["O", 0.2901, 0.9631, 0.9424], ["O", 0.0491, 0.3731, 0.7567], ["O", 0.9439, 0.1364, 0.9522], ["O", 0.5204, 0.1366, 0.8611], ["La", 0.8215, 0.7048, 0.5703], ["La", 0.8306, 0.1397, 0.5684], ["La", 0.5452, 0.7914, 0.5063], ["O", 0.1309, 0.2492, 0.8133], ["O", 0.3862, 0.3616, 0.89], ["La", 0.6088, 0.997, 0.8226], ["O", 0.0992, 0.0853, 0.4707], ["O", 0.2761, 0.3747, 0.7628], ["O", 0.5666, 0.265, 0.9498], ["La", 0.2491, 0.3225, 0.9266], ["La", 0.6376, 0.1822, 0.6492], ["O", 0.7045, 0.7868, 0.6171], ["O", 0.9193, 0.4454, 0.5544], ["O", 0.9582, 0.1222, 0.6238], ["O", 0.9577, 0.5787, 0.7468], ["La", 0.9763, 0.6306, 0.6668], ["Al", 0.0693, 0.5078, 0.7457], ["La", 0.7089, 0.4091, 0.5823], ["O", 0.3809, 0.3752, 0.9773], ["O", 0.3215, 0.2274, 0.6805], ["La", 0.5255, 0.7481, 0.9054], ["O", 0.9598, 0.7897, 0.7029], ["O", 1.0, 0.6497, 0.5572], ["O", 0.8999, 0.9664, 0.9081], ["O", 0.7346, 0.849, 0.6963], ["O", 0.1075, 0.2865, 0.6752], ["Al", 0.0881, 0.0785, 0.6285], ["O", 0.5754, 0.6954, 0.6718], ["O", 0.4886, 0.9334, 0.9106], ["O", 0.0339, 0.828, 0.8047], ["O", 0.5156, 0.7876, 0.571]]}, "structure_after_r2scan": {"lattice_angstrom": [[13.113, 0.0, 0.0], [0.0, 13.113, 0.0], [0.0, 0.0, 35.549]], "sites_fractional": [["In", 0.9564, 0.0117, 0.4573], ["In", 0.2015, 0.1999, 0.4609], ["In", 0.9595, 0.4584, 0.4489], ["In", 0.266, 0.7756, 0.4582], ["In", 0.5463, 0.0456, 0.4672], ["In", 0.7346, 0.2595, 0.4754], ["In", 0.522, 0.5367, 0.4636], ["In", 0.7514, 0.7629, 0.4607], ["Sb", 0.1274, 0.3647, 0.4152], ["Sb", 0.3763, 0.122, 0.4214], ["Sb", 0.1183, 0.8882, 0.4165], ["Sb", 0.3753, 0.6297, 0.4147], ["Sb", 0.6218, 0.3814, 0.4221], ["Sb", 0.846, 0.1461, 0.4145], ["Sb", 0.6239, 0.8896, 0.4158], ["Sb", 0.8642, 0.6257, 0.4118], ["In", 0.9963, 0.2463, 0.3694], ["In", 0.2543, 0.0016, 0.3703], ["In", 0.0058, 0.7514, 0.3699], ["In", 0.2502, 0.4994, 0.3695], ["In", 0.4977, 0.2513, 0.3729], ["In", 0.7523, 0.0034, 0.3676], ["In", 0.5012, 0.7535, 0.3695], ["In", 0.7402, 0.4931, 0.3689], ["Sb", 0.125, 0.125, 0.3228], ["Sb", 0.375, 0.375, 0.3228], ["Sb", 0.125, 0.625, 0.3228], ["Sb", 0.375, 0.875, 0.3228], ["Sb", 0.625, 0.125, 0.3228], ["Sb", 0.875, 0.375, 0.3228], ["Sb", 0.625, 0.625, 0.3228], ["Sb", 0.875, 0.875, 0.3228], ["In", 0.0, 0.0, 0.2767], ["In", 0.25, 0.25, 0.2767], ["In", 0.0, 0.5, 0.2767], ["In", 0.25, 0.75, 0.2767], ["In", 0.5, 0.0, 0.2767], ["In", 0.75, 0.25, 0.2767], ["In", 0.5, 0.5, 0.2767], ["In", 0.75, 0.75, 0.2767], ["Sb", 0.125, 0.375, 0.2305], ["Sb", 0.375, 0.125, 0.2305], ["Sb", 0.125, 0.875, 0.2305], ["Sb", 0.375, 0.625, 0.2305], ["Sb", 0.625, 0.375, 0.2305], ["Sb", 0.875, 0.125, 0.2305], ["Sb", 0.625, 0.875, 0.2305], ["Sb", 0.875, 0.625, 0.2305], ["In", 0.0, 0.25, 0.1844], ["In", 0.25, 0.0, 0.1844], ["In", 0.0, 0.75, 0.1844], ["In", 0.25, 0.5, 0.1844], ["In", 0.5, 0.25, 0.1844], ["In", 0.75, 0.0, 0.1844], ["In", 0.5, 0.75, 0.1844], ["In", 0.75, 0.5, 0.1844], ["Sb", 0.125, 0.125, 0.1383], ["Sb", 0.375, 0.375, 0.1383], ["Sb", 0.125, 0.625, 0.1383], ["Sb", 0.375, 0.875, 0.1383], ["Sb", 0.625, 0.125, 0.1383], ["Sb", 0.875, 0.375, 0.1383], ["Sb", 0.625, 0.625, 0.1383], ["Sb", 0.875, 0.875, 0.1383], ["In", 0.0051, 0.998, 0.0942], ["In", 0.2675, 0.2304, 0.0888], ["In", 0.0049, 0.4967, 0.0904], ["In", 0.2485, 0.7535, 0.0923], ["In", 0.4985, 0.9964, 0.0869], ["In", 0.7542, 0.2459, 0.0936], ["In", 0.5066, 0.4945, 0.0944], ["In", 0.7483, 0.7477, 0.0903], ["Sb", 0.1253, 0.3593, 0.0471], ["Sb", 0.3766, 0.1076, 0.0312], ["Sb", 0.1429, 0.8965, 0.0447], ["Sb", 0.3746, 0.6159, 0.0501], ["Sb", 0.6367, 0.3767, 0.047], ["Sb", 0.8866, 0.1273, 0.0493], ["Sb", 0.6181, 0.8553, 0.0397], ["Sb", 0.8822, 0.6278, 0.0417], ["In", 0.0079, 0.2382, 0.9937], ["In", 0.1978, 0.0397, 0.9818], ["In", 0.9904, 0.7936, 0.0065], ["In", 0.2711, 0.4734, 0.0066], ["In", 0.4896, 0.2742, 0.0027], ["In", 0.7587, 0.9947, 0.0089], ["In", 0.4925, 0.7087, 0.9953], ["In", 0.7854, 0.4698, 0.9989], ["O", 0.7196, 0.4532, 0.9467], ["Al", 0.1926, 0.1966, 0.6939], ["O", 0.1402, 0.5033, 0.7052], ["O", 0.0446, 0.7275, 0.9568], ["O", 0.9896, 0.5482, 0.4942], ["O", 0.4593, 0.0307, 0.9806], ["O", 0.0663, 0.9997, 0.7351], ["Al", 0.851, 0.1331, 0.8121], ["O", 0.9503, 0.195, 0.72], ["La", 0.2177, 0.7793, 0.932], ["La", 0.5176, 0.4452, 0.9311], ["O", 0.1696, 0.0801, 0.6698], ["La", 0.5453, 0.5081, 0.814], ["Al", 0.7343, 0.9892, 0.6932], ["O", 0.119, 0.7107, 0.6509], ["La", 0.7036, 0.2694, 0.7528], ["Al", 0.0129, 0.5185, 0.5421], ["O", 0.9215, 0.1522, 0.8581], ["La", 0.376, 0.9599, 0.7731], ["La", 0.0049, 0.7243, 0.4915], ["O", 0.671, 0.0923, 0.7143], ["O", 0.7228, 0.1327, 0.8923], ["La", 0.7735, 0.5191, 0.885], ["La", 0.6013, 0.758, 0.7787], ["O", 0.3339, 0.6566, 0.6908], ["Al", 0.7468, 0.7315, 0.8504], ["O", 0.3279, 0.8766, 0.6393], ["O", 0.2841, 0.9089, 0.7203], ["O", 0.5207, 0.6273, 0.9463], ["O", 0.8897, 0.2573, 0.793], ["O", 0.4795, 0.2097, 0.6259], ["Al", 0.908, 0.324, 0.5271], ["O", 0.4436, 0.0199, 0.5905], ["O", 0.8633, 0.0006, 0.7025], ["O", 0.889, 0.9109, 0.9823], ["O", 0.1346, 0.5739, 0.7817], ["La", 0.9178, 0.7718, 0.9118], ["O", 0.9893, 0.2335, 0.5475], ["O", 0.3024, 0.091, 0.8126], ["O", 0.5872, 0.31, 0.7062], ["La", 0.9707, 0.3399, 0.8472], ["O", 0.718, 0.6152, 0.8282], ["O", 0.8402, 0.3674, 0.7268], ["O", 0.8808, 0.7514, 0.8462], ["La", 0.3513, 0.7239, 0.8221], ["Al", 0.5552, 0.0383, 0.7295], ["O", 0.7947, 0.7523, 0.7625], ["La", 0.883, 0.9165, 0.6377], ["La", 0.4035, 0.3661, 0.6376], ["O", 0.1075, 0.7736, 0.8772], ["La", 0.624, 0.9401, 0.5868], ["La", 0.13, 0.0748, 0.7929], ["O", 0.5163, 0.6884, 0.8395], ["La", 0.5835, 0.5016, 0.697], ["Al", 0.1267, 0.8673, 0.8413], ["O", 0.9187, 0.752, 0.6206], ["O", 0.2566, 0.1721, 0.8912], ["La", 0.6447, 0.2794, 0.8498], ["La", 0.5013, 0.1761, 0.5564], ["La", 0.7798, 0.2602, 0.9419], ["O", 0.8887, 0.3408, 0.4779], ["La", 0.8798, 0.8801, 0.7979], ["Al", 0.6856, 0.7456, 0.6646], ["La", 0.3642, 0.0581, 0.648], ["O", 0.7002, 0.3967, 0.7976], ["Al", 0.938, 0.3007, 0.7503], ["O", 0.6866, 0.8365, 0.83], ["O", 0.4924, 0.9927, 0.6889], ["O", 0.7802, 0.2756, 0.534], ["Al", 0.4427, 0.4279, 0.5527], ["La", 0.0857, 0.7899, 0.5878], ["O", 0.7793, 0.6656, 0.6859], ["O", 0.4286, 0.7801, 0.7624], ["O", 0.3834, 0.5639, 0.7971], ["La", 0.9258, 0.2864, 0.6605], ["O", 0.5591, 0.362, 0.5554], ["O", 0.1696, 0.6865, 0.4909], ["Al", 0.1627, 0.3044, 0.7732], ["O", 0.9208, 0.5038, 0.8247], ["O", 0.0728, 0.3498, 0.9057], ["O", 0.4995, 0.3215, 0.8049], ["O", 0.6042, 0.4467, 0.8748], ["La", 0.1328, 0.8872, 0.6918], ["La", 0.2578, 0.614, 0.6368], ["O", 0.5847, 0.9431, 0.763], ["O", 0.362, 0.779, 0.5052], ["O", 0.8048, 0.9502, 0.5725], ["O", 0.1796, 0.1975, 0.7433], ["O", 0.2481, 0.8781, 0.8201], ["O", 0.2128, 0.2072, 0.5184], ["Al", 0.1242, 0.418, 0.6664], ["O", 0.1979, 0.5, 0.955], ["O", 0.8833, 0.8685, 0.4726], ["O", 0.6492, 0.1253, 0.5834], ["O", 0.7103, 0.0966, 0.9693], ["O", 0.6195, 0.6572, 0.4779], ["O", 0.6185, 0.5796, 0.7559], ["O", 0.0741, 0.986, 0.9481], ["O", 0.3602, 0.3283, 0.5682], ["O", 0.7362, 0.7153, 0.8992], ["La", 0.3373, 0.9961, 0.8691], ["Al", 0.9504, 0.0641, 0.7309], ["O", 0.1405, 0.4753, 0.547], ["La", 0.3013, 0.5409, 0.7429], ["La", 0.2737, 0.5956, 0.5304], ["La", 0.4176, 0.2804, 0.7388], ["O", 0.3898, 0.8038, 0.9685], ["Al", 0.4086, 0.9301, 0.9552], ["O", 0.1162, 0.9956, 0.8562], ["Al", 0.8246, 0.7676, 0.7155], ["La", 0.0861, 0.1269, 0.8994], ["O", 0.9538, 0.8299, 0.5417], ["O", 0.1592, 0.1359, 0.5945], ["O", 0.7144, 0.1614, 0.8057], ["Al", 0.9421, 0.0057, 0.9519], ["Al", 0.8536, 0.9084, 0.5246], ["La", 0.0275, 0.6447, 0.8292], ["O", 0.4583, 0.917, 0.8315], ["O", 0.9468, 0.5882, 0.9018], ["La", 0.0969, 0.0674, 0.5354], ["O", 0.5344, 0.9722, 0.519], ["O", 0.4753, 0.118, 0.7547], ["La", 0.416, 0.8085, 0.6925], ["O", 0.4288, 0.5006, 0.5107], ["O", 0.9076, 0.0336, 0.516], ["O", 0.7168, 0.0127, 0.645], ["O", 0.2272, 0.4333, 0.6352], ["O", 0.0004, 0.4491, 0.6502], ["O", 0.418, 0.4436, 0.7038], ["O", 0.7422, 0.815, 0.5197], ["O", 0.9074, 0.367, 0.9768], ["O", 0.6074, 0.1725, 0.4923], ["O", 0.407, 0.5258, 0.5866], ["O", 0.2523, 0.7056, 0.5801], ["O", 0.8114, 0.3426, 0.8826], ["O", 0.1793, 0.9173, 0.5535], ["La", 0.5514, 0.6312, 0.6029], ["La", 0.3426, 0.8735, 0.5703], ["La", 0.3622, 0.2549, 0.8397], ["O", 0.8038, 0.0094, 0.8359], ["O", 0.1475, 0.1882, 0.9659], ["O", 0.7759, 0.2757, 0.6247], ["O", 0.0599, 0.9428, 0.6297], ["La", 0.178, 0.3071, 0.569], ["O", 0.6997, 0.5773, 0.5774], ["Al", 0.8333, 0.0627, 0.8798], ["La", 0.5687, 0.0964, 0.9309], ["La", 0.7999, 0.5379, 0.7734], ["O", 0.3413, 0.7603, 0.8884], ["O", 0.5749, 0.4607, 0.6346], ["La", 0.0275, 0.4941, 0.9455], ["O", 0.9201, 0.0576, 0.7795], ["O", 0.2823, 0.9574, 0.9388], ["O", 0.0495, 0.3763, 0.759], ["O", 0.9314, 0.1428, 0.9505], ["O", 0.5051, 0.139, 0.8634], ["La", 0.8196, 0.7063, 0.571], ["La", 0.8344, 0.1339, 0.5728], ["La", 0.5367, 0.7955, 0.5056], ["O", 0.1235, 0.2484, 0.8161], ["O", 0.3827, 0.3674, 0.8921], ["La", 0.6123, 0.0086, 0.8267], ["O", 0.0992, 0.081, 0.4697], ["O", 0.2803, 0.3647, 0.772], ["O", 0.5711, 0.272, 0.9496], ["La", 0.2508, 0.3236, 0.93], ["La", 0.6369, 0.1842, 0.6499], ["O", 0.6983, 0.7827, 0.6179], ["O", 0.9124, 0.4354, 0.5546], ["O", 0.9578, 0.1232, 0.6277], ["O", 0.9506, 0.5757, 0.7371], ["La", 0.9687, 0.6298, 0.67], ["Al", 0.0626, 0.5115, 0.7469], ["La", 0.7123, 0.4033, 0.5809], ["O", 0.3832, 0.3809, 0.979], ["O", 0.3223, 0.2256, 0.6832], ["La", 0.5231, 0.7571, 0.8987], ["O", 0.9452, 0.7995, 0.6992], ["O", 0.9981, 0.6429, 0.5584], ["O", 0.8909, 0.9699, 0.9078], ["O", 0.7227, 0.8512, 0.6955], ["O", 0.11, 0.2872, 0.6741], ["Al", 0.0867, 0.0779, 0.6299], ["O", 0.5653, 0.6888, 0.669], ["O", 0.4882, 0.9333, 0.9144], ["O", 0.0427, 0.8246, 0.8063], ["O", 0.5139, 0.7859, 0.5696]]}, "definitions": "The barrier for holes is the channel's valence edge less the insulator's, and that for electrons is the insulator's conduction edge less the channel's. By our own rule, the glass's valence edge passes over one filled level for every 20 anions, which in oxides usually puts it 0.2 to 0.7 eV under the highest, and with nitrogen can put it further. Its conduction edge passes over up to as many empty levels that are spread over fewer than ten atoms.", "notes_on_the_results": {"caveats": ["The channel has next to no gap in this calculation, and any that the real one has would lower the barrier for electrons."]}, "run_times": ["r²SCAN and HSE06 on the channel's crystal in our DFT code (8 atoms): 59 s on 16 vCPUs (AMD EPYC).", "melt, quench and vibrations of the glass with PET-MAD, 6 runs (100 atoms): 1,392 to 1,941 s each on 4 vCPUs (AMD EPYC).", "r²SCAN relaxation of the glass in our DFT code, 6 runs (100 atoms): 110 to 1,092 s each on 16 vCPUs (AMD EPYC, Intel Xeon).", "levels of the glass in our DFT code, once with HSE06 and twice with dielectric-dependent PBE0, 6 runs (100 atoms): 223 to 820 s each on 16 vCPUs (AMD EPYC, Intel Xeon).", "melt and quench of the insulator on the channel with PET-MAD, 10 runs (275 atoms): 590 to 1,672 s each on 16 vCPUs (AMD EPYC, Intel Xeon).", "r²SCAN relaxation of the stack in our DFT code, 10 runs (275 atoms): 426 to 1,100 s each on 16 vCPUs (AMD EPYC)."]}